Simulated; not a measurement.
{"formula": "CaIrGaSn", "space_group": "C2/m", "property": "orbital make-up of the electronic states", "method": {"name": "r²SCAN, with Löwdin's projections of the states", "program": "our DFT code", "known_error": "In our tests on 61 crystals, our DFT code and VASP agreed within 0.05 eV on a centre and 1 point on a share nine times in ten, but another choice of orbitals often changes a share by 10 to 60% of itself, and typically moves a centre by 0.1 eV, or by 0.3 for an early metal's d and 0.7 for a metal's p."}, "notes": ["Our DFT code projects the states on free atoms' orbitals, made orthogonal by Löwdin's method, and our own script averages over energy, so counts and shares are approximate.", "A shell's centre is the mean energy of the middle 80% of its filled states, over all its element's atoms, and its marks are the means around their 10% and 90% points. Its count includes its share of the bonds, so a formally empty shell has one too.", "Energies are from the Fermi level, and states are counted down to −12 eV, or −17 for Ga 4s, Ga 4p, Sn 5s and Sn 5p. A shell may have gaps between its marks, so its centre is a mean and needn't be a level. Weight in a distant band can pull a mark far out, and the centre too.", "Densities of states are of both spins, and are converged to about 5%, except beside narrow peaks and in dips. Those at the Fermi level are averaged over about 0.1 eV, so beside a steep edge they take in its tail.", "The rest of the states lies in shells that aren't named, such as most elements' outer s, or in no orbital, as between the atoms. Most metals' empty p shells aren't projected on, so their neighbours' counts and shares take in part of that weight.", "The empty d shell of Ca is projected on for the shares, and not for the counts.", "The d shell of Ca is wide enough to take in part of the neighbours' states, so its weight at the Fermi level can be too high.", "These states are calculated without spin–orbit coupling, which would split Ir 5d and Sn 5p."], "values": {"filled_shells": {"Ir 5d": {"electrons_per_atom": 8.3, "centre_eV": -2.65, "lower_mark_eV": -4.6, "upper_mark_eV": -1.1}, "Ga 4s": {"electrons_per_atom": 1.3, "centre_eV": -6.55, "lower_mark_eV": -9.1, "upper_mark_eV": -2.2}, "Ga 4p": {"electrons_per_atom": 2.4, "centre_eV": -3.0, "lower_mark_eV": -7.2, "upper_mark_eV": -0.5}, "Sn 5s": {"electrons_per_atom": 1.5, "centre_eV": -7.73, "lower_mark_eV": -10.1, "upper_mark_eV": -2.6}, "Sn 5p": {"electrons_per_atom": 2.9, "centre_eV": -3.34, "lower_mark_eV": -7.1, "upper_mark_eV": -0.6}}, "states_at_the_fermi_level_per_eV_per_atom": 0.41, "mean_states_per_eV_per_atom_in_ranges_from_the_fermi_level": {"−1.5 to 0 eV": 0.54, "−0.3 to 0 eV": 0.43, "0 to 0.3 eV": 0.41, "0 to 1.5 eV": 0.33}, "shares_at_the_fermi_level_percent": {"Ir 5d": 28, "Ga 4p": 22, "Sn 5p": 21, "Ca 3d": 17, "Sn 5s": 3, "Ga 4s": 2, "the rest": 8}, "states_at_the_fermi_level_per_eV_per_atom_of_its_element": {"Ca 3d": 0.29, "Ir 5d": 0.46, "Ga 4s": 0.028, "Ga 4p": 0.36, "Sn 5s": 0.042, "Sn 5p": 0.35}}, "structure": {"cell": {"a": 10.725, "b": 4.231, "c": 7.352, "beta": 90.58}, "sites": [["Ca", "4i", 0.0658, 0, 0.273], ["Ir", "4i", 0.2126, 0, 0.7395], ["Ga", "4i", 0.3377, 0, 0.4467], ["Sn", "4i", 0.3556, 0, 0.0498]], "relaxed_in": "r²SCAN", "starting_structure": "a calculated one from the Open Quantum Materials Database"}, "ground_state": {"method": "r²SCAN", "program": "our DFT code", "energy_above_hull_meV_per_atom": 17, "magnetic_order": "none"}, "notes_on_the_results": {"notes": ["Within 1.5 eV of the Fermi level the density of states, per eV and atom and averaged over about 0.1 eV, is highest (0.70) at −1.40 eV. Within 1.5 eV of the Fermi level it is lowest (0.26) at +1.05 eV."]}, "run_times": {"this_property": ["Our DFT code, r²SCAN single point with density of states, 2 runs (8 atoms, 405 k-points, 2,601-point k-mesh for the density of states): 56 to 77 s each on 16 vCPUs (Intel Xeon).", "Of these, the runs added for the analysis of the shells (methods run: r²SCAN) used 15 vCPU-minutes.", "Of these, the runs added for the analysis of the Fermi level (methods run: r²SCAN) used 21 vCPU-minutes.", "A calculation may also rest on runs that weren't added for it."]}}